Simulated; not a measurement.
{"formula": "SiC", "space_group": "P6_3mc", "property": "point defect", "of": {"defect": "Cd on C's site", "site": ["C", "2b", "1/3", "2/3", 0.4381]}, "method": {"name": "HSE06 supercell at one k-point, with the atoms relaxed from where r²SCAN left them after a search in PBEsol, and corrected for its size, with r²SCAN's changes of energy in a larger supercell of 184 atoms", "program": "VASP 6.6.1, with our DFT code for the band gap and the permittivities, and pydefect 0.10.1 for the correction", "known_error": "This sort of defect wasn't checked systematically, but donors' levels deeper than 0.1 eV were 0.3 eV from measured ones on average, and anion vacancies' 0.5 eV; those tests had no larger supercell and no relaxation in the hybrid. This method failed a later check on impurities of many sorts, though it would have passed without the cases in Ge. It missed 11 of 52 measured levels, and we allowed at most a fifth. With each missed one put at a band edge, it was off by 17% of the gap on average, and a guess of mid-gap by 24%. That leaves out 54 more, which it hadn't settled or hadn't been run for. Of the 33 in hosts other than Ge it missed 2, and was off by 9%, against that guess's 24%."}, "notes": ["No charge more positive than +4 was calculated, though it may reach one, so a level may be missing. Each charge's spin was chosen at a k-point that splits degenerate levels, and in PBEsol unless another came close there, so a higher one may be the true one. Only the nearest neighbours are listed, so longer bonds may be left out. An element's sites are numbered in the order in which the structure lists them.", "The remaining notes are on the crystal's structure and ground state.", "A crystal with this formula and space group has been made, but this one began from another, predicted structure, and needn't have the same arrangement of atoms.", "The gap in r²SCAN is typically 20 to 30% too narrow, by our tests."], "caution": "Some of these results are doubtful; see the notes after them.", "values": {"host_band_gap_eV": 3.14, "stable_charges": [4, 3, 2, 1, 0, -1, -2], "further_charges_may_be_stable": true, "transition_levels": [{"charges": "+4/+3", "above_valence_band_eV": 0.48, "below_conduction_band_eV": 2.67}, {"charges": "+3/+2", "above_valence_band_eV": 1.01, "below_conduction_band_eV": 2.13}, {"charges": "+2/+1", "above_valence_band_eV": 1.43, "below_conduction_band_eV": 1.71}, {"charges": "+1/0", "above_valence_band_eV": 1.86, "below_conduction_band_eV": 1.28}, {"charges": "0/-1", "above_valence_band_eV": 2.62, "below_conduction_band_eV": 0.52}, {"charges": "-1/-2", "above_valence_band_eV": 3.04, "below_conduction_band_eV": 0.1}], "capture_of_a_carrier": {"charge_before": 2, "captures": "electron", "zero_phonon_line_eV": 1.71, "relaxation_energy_eV": 0.25, "mean_phonon_energy_meV": 75, "huang_rhys_factor": 3.3, "classical_barrier_to_nonradiative_capture_eV": 2.14, "emission_peak_if_radiative_eV": 1.46, "emission_width_at_300_K_eV": 0.34}}, "structure": {"cell": {"a": 3.078, "c": 10.076}, "sites": [["Si", "2a", 0, 0, 0], ["Si", "2b", "1/3", "2/3", 0.2501], ["C", "2a", 0, 0, 0.1874], ["C", "2b", "1/3", "2/3", 0.4381]], "relaxed_in": "r²SCAN", "starting_structure": "a calculated one from the Alexandria database"}, "ground_state": {"method": "r²SCAN", "program": "our DFT code", "energy_above_hull_meV_per_atom": 0, "magnetic_order": "none"}, "notes_on_the_results": {"notes": ["Charges from +4 to −2 were calculated, in a supercell of 96 atoms whose images lie 10.1 Å apart. There, at one mean-value k-point, away from Γ, VASP relaxed 66 defect structures with PBEsol, and then, with r²SCAN, the best at each charge that the defect held. A relaxation stops, often at its first step in the second functional, once it is predicted to gain under 4 meV more in the first or 8 meV in the second, and that gain is counted. One that runs out of steps may have up to 50 meV left. The size correction (after Kumagai and Oba) uses a static permittivity of 9.8 to 10.4 by axis. Each of two sites of C had its own search through the charges. The numbers here are for the site C2, on which the defect costs least in r²SCAN, to within 0.05 eV, at a charge of 0.", "VASP then relaxed the perfect cell and seven of the defect's structures in HSE06, on the same lattice. The perfect cell's atoms hardly moved. The valence-band top is the perfect cell's highest level, moved by r²SCAN's step from its k-point to the true top, and the gap of 3.1 eV is HSE06's by our DFT code.", "With r²SCAN, VASP also relaxed the states that are stable or nearly so in a larger supercell, of 184 atoms whose images lie 13.0 Å apart, and corrected them likewise. That changed their energies by −0.23 eV at +4, −0.17 eV at +3, −0.04 eV at +2, +0.02 eV at +1, −0.05 eV at 0, +0.02 eV at −1 and −0.10 eV at −2. HSE06 wasn't run in that cell, and its energies at those charges are given the same changes. A still larger cell might move a level by up to as much again, either way.", "As the Fermi level rises through the gap, the defect's charge goes from +4 to +3, then +2, then +1, then 0, then −1, then −2. (+4/+3) lies 0.48 eV above the valence-band top and 2.67 eV below the conduction-band bottom. (+3/+2) lies 1.01 eV above the valence-band top and 2.13 eV below the conduction-band bottom. (+2/+1) lies 1.43 eV above the valence-band top and 1.71 eV below the conduction-band bottom. (+1/0) lies 1.86 eV above the valence-band top and 1.28 eV below the conduction-band bottom. (0/−1) lies 2.62 eV above the valence-band top and 0.52 eV below the conduction-band bottom. (−1/−2) lies 3.04 eV above the valence-band top and 0.10 eV below the conduction-band bottom.", "Counting from the valence-band top, the study from r²SCAN's energies, in the same gap, has (+4/+3) at 0.55 eV; (+3/+2) at 1.10 eV; (+2/+1) at 1.56 eV; (+1/0) at 1.98 eV; (0/−1) at 2.75 eV.", "At a charge of −2, it has 4 Si at 2.24 Å, where C had 4 Si at 1.89 Å. At a charge of −1, with one unpaired electron and 64% of the atoms' spin on one Cd and two Si, it has 4 Si at 2.26 Å, where C had 4 Si at 1.89 Å. At a charge of 0, with two unpaired electrons and 64% of the atoms' spin on one Cd and three Si, it has 4 Si at 2.26 to 2.30 Å, where C had 4 Si at 1.89 Å. At a charge of +1, with one unpaired electron and 57% of the atoms' spin on one Si and one Cd, it has 4 Si at 2.27 to 2.35 Å, where C had 4 Si at 1.89 Å. At a charge of +2, with two unpaired electrons and 55% of the atoms' spin on one Cd and two Si, it has 4 Si at 2.32 to 2.39 Å, where C had 4 Si at 1.89 Å.", "The defect's own relaxation in HSE06 gained 0.02 eV at +4, 0.02 eV at +3, 0.02 eV at +2, 0.02 eV at +1, 0.02 eV at 0, 0.02 eV at −1 and 0.01 eV at −2.", "At a charge of +2 the defect can capture an electron from the conduction-band bottom, which frees 1.71 eV. The atoms then move, by 1.1 amu^½ Å in mass-weighted distance, and give 0.25 eV to phonons, so the emission peaks at 1.46 eV. Of that relaxation, 0.09 eV is the correction for the cell's size, mostly for the ions' polarisation beyond it. The motion and its forces are only those within the cell. By the forces that set off that motion, the phonons' mean energy is 75 meV, and so the Huang–Rhys factor is 3.3. That makes the band 0.32 eV wide at half its height in the cold, and 0.34 eV at 300 K. The two states' parabolas cross 2.1 eV up, which is the classical barrier to capture without light. Any error in HSE06's gap passes into these energies. Stiff modes rule the phonons' mean energy, so the Huang–Rhys factor is a lower bound. In our one test, HSE06 put the emission of C in GaN 0.6 eV too low.", "That near the conduction-band bottom, and at so high a charge, (−1/−2) may not lie in the gap at all, given the error of the correction for the cell's size.", "The levels on the other site are only for information, and are from r²SCAN's energies in the first supercell, counted from HSE06's valence-band top. On C1 it costs 0.18 eV less in mid-gap, and has (+4/+3) at 0.75 eV; (+3/+2) at 1.35 eV; (+2/+1) at 1.74 eV; (+1/0) at 2.21 eV; (0/−1) at 2.74 eV.", "In r²SCAN another spin lay about as low at a charge of +2, +1 and 0. The hybrid wasn't run with that spin, so such a charge may be more stable than it seems here.", "HSE06 often makes so wide a gap too narrow, by a few tenths of an eV or, in the widest, by over 2 eV, so levels may lie further from one edge or both than is given, and one just inside the true gap may be missed.", "The functionals r²SCAN, HSE06 and DD-RSH-CAM agree that this defect can turn positive (a donor level) or negative (an acceptor level), but not on its charges: in r²SCAN it is stable at a charge of +4, +3, +2, +1, 0 and −1; in HSE06 and DD-RSH-CAM at +4, +3, +2, +1, 0, −1 and −2. A level counts here however deep it is, and needn't dope the crystal. Further charges may be stable in each. Of the levels that can be compared, (+4/+3) differs most: r²SCAN, HSE06 and DD-RSH-CAM put it 18%, 15% and 20% of the way up their gaps, and differ by 5% of the gap. These results aren't independent: each hybrid starts from r²SCAN's structures and spins and tries no other charge, and r²SCAN takes HSE06's band edges.", "Across a series of dopants on C's site in this crystal, r²SCAN, HSE06 and DD-RSH-CAM mostly agree on the trend of the levels that all three give as values. Among 26 dopants, 612 pairs of those levels have the same charges and lie at least 5% of the gap apart in some functional, and all three put 551 of these pairs in the same order. That leaves out any level that one of them doesn't settle, on which they may agree less. On whether a dopant can turn positive, negative, both or neither anywhere in the gap, they agree for 20 of the 24 whose stable charges all three give."]}, "run_times": {"this_property": ["Our DFT code, r²SCAN single point (8 atoms, 192 k-points): 10 s on 4 vCPUs (Intel Xeon).", "Our DFT code, HSE06 single point with band energies (8 atoms, 192 k-points, bands at 2 k-points): 10 s on 16 vCPUs (Intel Xeon).", "Our DFT code, r²SCAN single point with band energies (8 atoms, 300 k-points, bands at 4 k-points): 7 s on 4 vCPUs (Intel Xeon).", "Our DFT code, r²SCAN DFPT Γ-point phonons, permittivity and Born charges with their ground state (8 atoms, 192 k-points, further k-points of its own for the field's response): 13 s on 16 vCPUs (Intel Xeon).", "pydefect, finite-size charge corrections, 81 runs: 2 to 4 s each on 4 vCPUs, summing to 3.1 min.", "Its runs, timed or not, include those on the perfect crystal, and the semilocal search for the defect's structures."]}}